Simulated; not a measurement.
{"material": "amorphous SiO₂ on monolayer WS₂", "family": "amorphous insulators on monolayer channels", "design": {"channel": "WS2", "host": "Si", "guest": "Si", "share": 0.1, "nitrogen": 0}, "what": "one periodic stack of amorphous SiO₂ and monolayer WS₂, with two interfaces", "formula": "W12H8O88S24Si42", "method": "A stack is periodic, with one perfect trigonal prismatic sheet of 12 formula units between the two faces of a film of the insulator. The film was melted and quenched alone by the learned potential PET-MAD, with every mass set to 25 u, and four hydrogens on each face, which extra anions balance (two H₂O in an oxide). Restraints kept it within 21 Å, the anions apart, and each hydrogen on an anion near its face. That potential, with D3's dispersion, laid the sheet on the film and set the stack's height. Then r²SCAN+rVV10 relaxed its atoms for up to about eight steps at Γ, and r²SCAN at one other k-point lined up the sheet and the film's middle by the potentials at their atoms. The insulator's edges are medians over 6 cells of the glass alone, which PET-MAD quenched and r²SCAN relaxed. They are from PBE0 with 1/ε∞ of exact exchange, in one snapshot of PET-MAD's zero-point and 300 K vibrations. The sheet is cut from the 2H crystal, as r²SCAN+rVV10 relaxes that. Its edges are the free sheet's in HSE06, each moved as spin–orbit coupling moves r²SCAN's. The code is our DFT code, but for the crystal, the spin–orbit shifts and the glass's ε∞, which are VASP's. VASP is version 6.6.1, in our patched build r9 for the channel, and its unpatched build for the permittivity. Stacks and cells of the glass are tested by their structures, with limits of our own, and those that fail are left out of the means. A stack fails if its film flew apart in the melt, if its film is polarised, if it holds a molecule of N₂, or if it partly crystallised. A cell of the glass fails for either of the last two reasons, and also counts as partly crystallised if neighbouring cations' bond-order vectors q₆ overlap by over 0.5 on average. One with a bond between two anions is also run in r²SCAN on 2×2×2 k-points, and fails unless it has a gap of at least 0.5 eV there. Any that fail several tests are counted under only one. The method's own check against measurements was made without these tests. A film counts as polarised if its ions' formal charges, such as −2 for O, add up to a dipole of over 15 e Å, or if its potential varies by over 1 eV with depth. That potential is r²SCAN's at the atoms, less the bulk glass's, averaged over each of six layers 3 Å deep, and without the part that the two surfaces share in the median of this design's films. In 1 of the 6 cells of the glass that count, the conduction edge passes over a different number of empty levels in the snapshot than at rest, so its shift with the vibrations is partly a change of level.", "check_against_measurements": {"summary": "This method failed its check, against 20 barriers for holes by photoemission on MoS₂ and WS₂ of one or more layers. A change of insulator was 1.31 eV off (root mean square), where 0.5 was allowed and predicting no change gives 1.28. The values were 1.0 eV off, and the worst, one each of TiO₂ and ZnO, 2.5 eV. Three changes of channel on silica were 0.95 eV off, against 0.57. Six conduction edges by internal photoemission were from 0.4 eV too low to 1.4 eV too high. These figures are from before hydrogen was tethered to the anions in the melt. The channel's gap, which the barrier for electrons subtracts, is unchecked, as are the density, the permittivity and the bonds.", "properties": {}}, "caveats": ["A stack has a gap if r²SCAN gives it over 0.3 eV at its one k-point. The others are averaged in, and the mean is unsound if they are the majority.", "By our own rule, a cell is partly crystallised if its cations' strongest Bragg peak is over half a perfect crystal's. Glassy ones have 0.15 to 0.4 of it, and some lie between.", "The hybrid's gaps of these glasses can miss those of real films by about 2 eV either way. Silica's is 9.9 eV against a measured 8.9 (Afanas'ev and Stesmans, 2000).", "The quick quench leaves defects in some films, such as molecules of water, or silicon with under four anions."], "caution": "Some of these results are doubtful; see the notes after them.", "against_photoemission": "In this design's mean, the barrier for holes is 0.89 eV above one group's measured value. In this design's estimate for four sheets, against channels of more than one layer, the insulator's conduction edge over the channel's valence edge is 0.59 eV above one group's measured value, and the barrier for holes is 0.77 eV above one group's measured value.", "this_stack": {"electron_barrier_ev": 2.931, "hole_barrier_ev": 4.809, "r2scan_gap_at_one_k_point_ev": 2.352}, "mean_of_all_stacks": {"electron_barrier_ev": 2.878, "hole_barrier_ev": 4.862, "percent_with_a_gap": 100.0}, "stacks_in_the_mean": "6 of 16", "partly_crystallised": false, "strongest_bragg_peak_of_the_cations": 0.213, "closest_pair_across_without_hydrogen": {"atoms": "S–O", "angstrom": 3.02}, "hydrogens_on_no_anion": 0, "oxygens_with_two_or_more_hydrogens": 1, "silicons_with_under_four_anions": 0, "quench_ps": 13.8, "structure_from_learned_potential": {"lattice_angstrom": [[10.97, 0.0, 0.0], [-5.485, 9.5, 0.0], [0.0, 0.0, 27.792]], "sites_fractional": [["W", 0.1672, 0.6598, 0.0527], ["S", 0.8343, 0.326, 0.9966], ["S", 0.8353, 0.328, 0.1089], ["W", 0.3343, 0.9926, 0.0531], ["S", 0.0011, 0.6602, 0.9962], ["S", 0.0008, 0.6604, 0.1082], ["W", 0.1671, 0.159, 0.0523], ["S", 0.8343, 0.8269, 0.9965], ["S", 0.8341, 0.8256, 0.109], ["W", 0.3342, 0.4939, 0.052], ["S", 0.0005, 0.1595, 0.9966], ["S", 0.002, 0.1609, 0.1088], ["W", 0.501, 0.8266, 0.0532], ["S", 0.1673, 0.4936, 0.9961], ["S", 0.168, 0.4942, 0.1082], ["W", 0.5023, 0.3267, 0.0518], ["S", 0.1683, 0.9927, 0.9965], ["S", 0.1674, 0.9933, 0.1088], ["W", 0.6675, 0.6597, 0.0525], ["S", 0.3339, 0.3263, 0.996], ["S", 0.3356, 0.3267, 0.1071], ["W", 0.8346, 0.9931, 0.0532], ["S", 0.5013, 0.6613, 0.9965], ["S", 0.5001, 0.659, 0.1087], ["W", 0.6685, 0.1598, 0.0531], ["S", 0.3336, 0.8255, 0.9974], ["S", 0.3336, 0.826, 0.1093], ["W", 0.834, 0.4932, 0.0524], ["S", 0.5015, 0.1578, 0.9965], ["S", 0.5016, 0.1608, 0.1087], ["W", 0.0007, 0.8267, 0.0525], ["S", 0.6688, 0.4944, 0.9958], ["S", 0.6672, 0.4929, 0.1082], ["W", 0.0013, 0.3268, 0.0527], ["S", 0.6683, 0.9929, 0.9972], ["S", 0.6677, 0.9935, 0.1094], ["O", 0.5325, 0.5865, 0.6588], ["O", 0.9598, 0.9748, 0.7388], ["Si", 0.5368, 0.9828, 0.8512], ["O", 0.7972, 0.3776, 0.255], ["Si", 0.4767, 0.4216, 0.5019], ["O", 0.6544, 0.1743, 0.7675], ["O", 0.2446, 0.3767, 0.3603], ["O", 0.286, 0.4449, 0.7017], ["O", 0.0286, 0.7018, 0.6645], ["O", 0.4694, 0.3713, 0.716], ["Si", 0.912, 0.5362, 0.2383], ["O", 0.8061, 0.1437, 0.2674], ["O", 0.3413, 0.8151, 0.4557], ["O", 0.4326, 0.0793, 0.4844], ["Si", 0.533, 0.3943, 0.4072], ["Si", 0.0956, 0.0639, 0.7045], ["O", 0.9585, 0.4741, 0.6099], ["O", 0.7591, 0.832, 0.4457], ["Si", 0.7205, 0.0369, 0.6539], ["O", 0.4622, 0.3367, 0.3553], ["O", 0.1452, 0.8876, 0.8067], ["Si", 0.8185, 0.8468, 0.5614], ["O", 0.0599, 0.1554, 0.6673], ["Si", 0.2156, 0.9768, 0.3562], ["O", 0.9175, 0.9424, 0.6052], ["O", 0.4355, 0.7013, 0.5989], ["O", 0.4136, 0.368, 0.4477], ["Si", 0.411, 0.4314, 0.6744], ["O", 0.2006, 0.6144, 0.6545], ["O", 0.0319, 0.5348, 0.2045], ["O", 0.2078, 0.3647, 0.1998], ["O", 0.597, 0.7498, 0.3206], ["O", 0.9719, 0.3726, 0.5227], ["Si", 0.1497, 0.8519, 0.6432], ["O", 0.3121, 0.8907, 0.6528], ["Si", 0.4915, 0.1284, 0.7757], ["Si", 0.6241, 0.6708, 0.4448], ["Si", 0.8256, 0.994, 0.7482], ["O", 0.8587, 0.983, 0.3285], ["O", 0.7091, 0.2212, 0.4969], ["O", 0.9739, 0.6184, 0.529], ["Si", 0.5742, 0.2313, 0.4809], ["O", 0.279, 0.9833, 0.4086], ["Si", 0.9832, 0.1085, 0.6152], ["Si", 0.7587, 0.9662, 0.4737], ["O", 0.1891, 0.6171, 0.558], ["Si", 0.4466, 0.013, 0.2782], ["O", 0.9158, 0.813, 0.5274], ["O", 0.6029, 0.3028, 0.4267], ["O", 0.4717, 0.8597, 0.3725], ["O", 0.326, 0.628, 0.3197], ["Si", 0.4663, 0.7788, 0.3231], ["Si", 0.0038, 0.7164, 0.8301], ["O", 0.454, 0.2449, 0.7944], ["Si", 0.2593, 0.325, 0.5859], ["O", 0.8915, 0.5605, 0.3729], ["O", 0.1226, 0.395, 0.2823], ["O", 0.4156, 0.0673, 0.7246], ["O", 0.2197, 0.4373, 0.6047], ["O", 0.6888, 0.8402, 0.7526], ["O", 0.4274, 0.0146, 0.8202], ["O", 0.3108, 0.3807, 0.79], ["Si", 0.0319, 0.556, 0.6602], ["Si", 0.302, 0.939, 0.4614], ["O", 0.9647, 0.4622, 0.7082], ["O", 0.8966, 0.356, 0.8005], ["Si", 0.018, 0.5134, 0.5543], ["O", 0.4314, 0.6388, 0.7668], ["Si", 0.9223, 0.4304, 0.3787], ["O", 0.8784, 0.1324, 0.4676], ["O", 0.6137, 0.9548, 0.4547], ["O", 0.1085, 0.1861, 0.5758], ["O", 0.6392, 0.5656, 0.4068], ["Si", 0.7606, 0.8211, 0.3068], ["O", 0.9865, 0.6355, 0.2851], ["Si", 0.2907, 0.493, 0.7576], ["O", 0.4101, 0.0263, 0.2225], ["Si", 0.9399, 0.6853, 0.3333], ["O", 0.799, 0.0768, 0.7051], ["O", 0.3484, 0.3817, 0.5374], ["O", 0.1264, 0.8489, 0.5857], ["O", 0.8102, 0.71, 0.3192], ["Si", 0.002, 0.4861, 0.7659], ["O", 0.4725, 0.8798, 0.2798], ["O", 0.5578, 0.3382, 0.5175], ["Si", 0.1669, 0.2948, 0.2523], ["O", 0.6896, 0.1296, 0.8544], ["O", 0.2988, 0.2943, 0.279], ["O", 0.4697, 0.8662, 0.7249], ["Si", 0.1963, 0.476, 0.3328], ["O", 0.6583, 0.8694, 0.6469], ["Si", 0.4766, 0.827, 0.429], ["O", 0.8456, 0.1305, 0.6153], ["Si", 0.2687, 0.601, 0.6045], ["O", 0.8831, 0.7413, 0.8434], ["O", 0.8269, 0.5948, 0.2071], ["O", 0.1612, 0.8762, 0.493], ["O", 0.5882, 0.5899, 0.4967], ["Si", 0.779, 0.1934, 0.8043], ["Si", 0.5777, 0.7165, 0.6227], ["Si", 0.8783, 0.0483, 0.2732], ["O", 0.5855, 0.0595, 0.6554], ["O", 0.8483, 0.0958, 0.7936], ["O", 0.486, 0.6846, 0.432], ["Si", 0.3021, 0.2785, 0.3375], ["O", 0.1556, 0.5022, 0.7722], ["O", 0.1328, 0.9686, 0.6716], ["O", 0.1995, 0.1155, 0.3513], ["O", 0.5851, 0.1563, 0.2956], ["Si", 0.8687, 0.2743, 0.4797], ["O", 0.3554, 0.3193, 0.6298], ["O", 0.2215, 0.1537, 0.7412], ["O", 0.5414, 0.863, 0.8197], ["O", 0.8237, 0.3023, 0.3428], ["O", 0.7925, 0.8858, 0.2508], ["Si", 0.0481, 0.7888, 0.5344], ["O", 0.7588, 0.9311, 0.5303], ["Si", 0.754, 0.246, 0.2905], ["Si", 0.3635, 0.2888, 0.7605], ["O", 0.6853, 0.7099, 0.5846], ["O", 0.0863, 0.4947, 0.3647], ["O", 0.0358, 0.1347, 0.252], ["O", 0.3179, 0.9825, 0.3136], ["Si", 0.445, 0.9684, 0.6884], ["O", 0.0948, 0.6856, 0.8704], ["O", 0.0011, 0.6246, 0.7832], ["O", 0.9039, 0.3722, 0.4326], ["O", 0.0666, 0.8331, 0.352], ["Si", 0.5312, 0.8038, 0.7655], ["O", 0.478, 0.9276, 0.9043], ["H", 0.2585, 0.3394, 0.1771], ["H", 0.4289, 0.1176, 0.2121], ["H", 0.8522, 0.692, 0.2102], ["H", 0.089, 0.5002, 0.2187], ["H", 0.2449, 0.9288, 0.8166], ["H", 0.1151, 0.9569, 0.8067], ["H", 0.072, 0.698, 0.9029], ["H", 0.4941, 0.0007, 0.927]]}, "structure_after_r2scan": {"lattice_angstrom": [[10.97, 0.0, 0.0], [-5.485, 9.5, 0.0], [0.0, 0.0, 27.792]], "sites_fractional": [["W", 0.1438, 0.6126, 0.0485], ["S", 0.811, 0.2789, 0.9923], ["S", 0.812, 0.2805, 0.1055], ["W", 0.3103, 0.9451, 0.0491], ["S", 0.9773, 0.6128, 0.9918], ["S", 0.9775, 0.6132, 0.1045], ["W", 0.144, 0.1122, 0.0486], ["S", 0.8107, 0.7799, 0.9923], ["S", 0.8113, 0.7788, 0.1053], ["W", 0.3108, 0.4467, 0.0485], ["S", 0.9774, 0.1124, 0.9924], ["S", 0.9786, 0.1135, 0.1055], ["W", 0.4777, 0.7795, 0.0491], ["S", 0.1439, 0.446, 0.992], ["S", 0.144, 0.4473, 0.1047], ["W", 0.479, 0.2806, 0.0486], ["S", 0.1448, 0.946, 0.9921], ["S", 0.1435, 0.9454, 0.1053], ["W", 0.6443, 0.6127, 0.0487], ["S", 0.3112, 0.2796, 0.9922], ["S", 0.3118, 0.2794, 0.1043], ["W", 0.8116, 0.9462, 0.0493], ["S", 0.4779, 0.6136, 0.9923], ["S", 0.4774, 0.6123, 0.1053], ["W", 0.6456, 0.1126, 0.0493], ["S", 0.3104, 0.7785, 0.9927], ["S", 0.3101, 0.7784, 0.1056], ["W", 0.8107, 0.4461, 0.0485], ["S", 0.4785, 0.1128, 0.9932], ["S", 0.4781, 0.1129, 0.1053], ["W", 0.9775, 0.7795, 0.0484], ["S", 0.6446, 0.4468, 0.9919], ["S", 0.6448, 0.4464, 0.1052], ["W", 0.9779, 0.2797, 0.0488], ["S", 0.6458, 0.9459, 0.993], ["S", 0.6447, 0.9458, 0.1059], ["O", 0.5386, 0.6009, 0.6604], ["O", 0.9668, 0.9888, 0.7406], ["Si", 0.539, 0.9939, 0.8518], ["O", 0.8054, 0.3939, 0.2575], ["Si", 0.4819, 0.4355, 0.5032], ["O", 0.6628, 0.1897, 0.7681], ["O", 0.2517, 0.392, 0.3597], ["O", 0.2905, 0.4561, 0.7026], ["O", 0.036, 0.7134, 0.6677], ["O", 0.4765, 0.3856, 0.7171], ["Si", 0.9202, 0.5509, 0.2395], ["O", 0.8118, 0.1583, 0.2693], ["O", 0.3478, 0.8284, 0.456], ["O", 0.439, 0.0918, 0.4861], ["Si", 0.5385, 0.4079, 0.4086], ["Si", 0.1031, 0.0775, 0.7066], ["O", 0.9639, 0.4871, 0.6115], ["O", 0.7659, 0.8457, 0.4478], ["Si", 0.7271, 0.0507, 0.6547], ["O", 0.4679, 0.3496, 0.3569], ["O", 0.1562, 0.9015, 0.8043], ["Si", 0.8252, 0.861, 0.5632], ["O", 0.0681, 0.1688, 0.669], ["Si", 0.2178, 0.9893, 0.3588], ["O", 0.9225, 0.9541, 0.6078], ["O", 0.4395, 0.7099, 0.5992], ["O", 0.419, 0.3817, 0.4491], ["Si", 0.4174, 0.4452, 0.6757], ["O", 0.2067, 0.6261, 0.6558], ["O", 0.041, 0.5485, 0.2069], ["O", 0.2165, 0.3586, 0.1982], ["O", 0.5982, 0.7596, 0.3206], ["O", 0.9774, 0.3862, 0.5239], ["Si", 0.1558, 0.8634, 0.6459], ["O", 0.3187, 0.903, 0.6545], ["Si", 0.5001, 0.1445, 0.776], ["Si", 0.6304, 0.6848, 0.4462], ["Si", 0.8317, 0.0069, 0.7495], ["O", 0.8582, 0.9935, 0.3308], ["O", 0.7155, 0.2359, 0.498], ["O", 0.9769, 0.6308, 0.5311], ["Si", 0.5795, 0.2446, 0.4823], ["O", 0.2794, 0.9964, 0.4116], ["Si", 0.9904, 0.121, 0.6171], ["Si", 0.7656, 0.9804, 0.4754], ["O", 0.1934, 0.6294, 0.5593], ["Si", 0.4442, 0.0246, 0.2793], ["O", 0.924, 0.8294, 0.5293], ["O", 0.6074, 0.3156, 0.4283], ["O", 0.4838, 0.878, 0.3734], ["O", 0.3273, 0.6461, 0.3222], ["Si", 0.4713, 0.7944, 0.3238], ["Si", 0.0239, 0.7325, 0.8305], ["O", 0.4633, 0.2605, 0.7954], ["Si", 0.2646, 0.3375, 0.5871], ["O", 0.8949, 0.5717, 0.3733], ["O", 0.1392, 0.4131, 0.2794], ["O", 0.425, 0.086, 0.7246], ["O", 0.2203, 0.4468, 0.6056], ["O", 0.6952, 0.8529, 0.7537], ["O", 0.4334, 0.0274, 0.8191], ["O", 0.32, 0.397, 0.7913], ["Si", 0.0378, 0.567, 0.6621], ["Si", 0.308, 0.9514, 0.4633], ["O", 0.9699, 0.4705, 0.7095], ["O", 0.9028, 0.3687, 0.8027], ["Si", 0.0223, 0.526, 0.5558], ["O", 0.4361, 0.6536, 0.766], ["Si", 0.923, 0.4397, 0.3788], ["O", 0.8847, 0.1467, 0.4689], ["O", 0.6199, 0.9678, 0.4568], ["O", 0.1153, 0.1961, 0.5773], ["O", 0.6454, 0.5791, 0.4084], ["Si", 0.7627, 0.8327, 0.3078], ["O", 0.9937, 0.6525, 0.2861], ["Si", 0.2965, 0.5064, 0.7584], ["O", 0.3827, 0.0354, 0.2278], ["Si", 0.9438, 0.6985, 0.3342], ["O", 0.8053, 0.0885, 0.7059], ["O", 0.3539, 0.3968, 0.5387], ["O", 0.1298, 0.8591, 0.5886], ["O", 0.8136, 0.7228, 0.3204], ["Si", 0.007, 0.497, 0.7672], ["O", 0.4774, 0.8952, 0.2805], ["O", 0.562, 0.3512, 0.5189], ["Si", 0.1764, 0.3029, 0.2523], ["O", 0.6919, 0.1406, 0.8553], ["O", 0.3067, 0.3032, 0.2802], ["O", 0.4789, 0.8842, 0.7261], ["Si", 0.2015, 0.489, 0.3315], ["O", 0.6614, 0.8827, 0.6473], ["Si", 0.4846, 0.8419, 0.4297], ["O", 0.8537, 0.1444, 0.6164], ["Si", 0.2726, 0.6115, 0.6055], ["O", 0.9087, 0.7597, 0.849], ["O", 0.8334, 0.6065, 0.2081], ["O", 0.1697, 0.8874, 0.4963], ["O", 0.593, 0.6037, 0.4981], ["Si", 0.7842, 0.2061, 0.806], ["Si", 0.5829, 0.7293, 0.6235], ["Si", 0.8821, 0.0614, 0.2757], ["O", 0.5933, 0.0753, 0.6561], ["O", 0.8532, 0.1086, 0.7948], ["O", 0.4934, 0.6991, 0.4326], ["Si", 0.3081, 0.2911, 0.3384], ["O", 0.1606, 0.5133, 0.7735], ["O", 0.1396, 0.981, 0.674], ["O", 0.2042, 0.1294, 0.3537], ["O", 0.5864, 0.169, 0.2932], ["Si", 0.8747, 0.2887, 0.4805], ["O", 0.3626, 0.3346, 0.6307], ["O", 0.229, 0.1686, 0.7432], ["O", 0.5466, 0.8751, 0.8206], ["O", 0.8172, 0.3088, 0.3452], ["O", 0.7963, 0.9004, 0.2524], ["Si", 0.0538, 0.8014, 0.5369], ["O", 0.7668, 0.9466, 0.5322], ["Si", 0.7555, 0.2584, 0.2914], ["Si", 0.3719, 0.3043, 0.7621], ["O", 0.6915, 0.7232, 0.5857], ["O", 0.0837, 0.4978, 0.3623], ["O", 0.0411, 0.1458, 0.2562], ["O", 0.3224, 0.9921, 0.3179], ["Si", 0.4532, 0.9848, 0.6892], ["O", 0.1281, 0.7031, 0.8651], ["O", 0.0056, 0.6361, 0.783], ["O", 0.91, 0.3867, 0.4335], ["O", 0.0684, 0.8461, 0.3543], ["Si", 0.5377, 0.8181, 0.7663], ["O", 0.4711, 0.9348, 0.9034], ["H", 0.2609, 0.3223, 0.1771], ["H", 0.4409, 0.0628, 0.1994], ["H", 0.8666, 0.7056, 0.2062], ["H", 0.1002, 0.5178, 0.2219], ["H", 0.2557, 0.9447, 0.8147], ["H", 0.1226, 0.968, 0.8067], ["H", 0.1223, 0.718, 0.8989], ["H", 0.4788, 0.0035, 0.9269]]}, "definitions": "The barrier for holes is the channel's valence edge less the insulator's, and that for electrons is the insulator's conduction edge less the channel's. By our own rule, the glass's valence edge passes over one filled level for every 20 anions, which in oxides usually puts it 0.2 to 0.7 eV under the highest, and with nitrogen can put it further. Its conduction edge passes over up to as many empty levels that are spread over fewer than ten atoms.", "notes_on_the_results": {"caveats": ["The barriers rest on the dipoles of the film's faces, which the potential and the assumed amount of hydrogen set, and the standard errors leave that out. The potential feels no long-range field, and nothing keeps a film unpolarised. So a stack's barriers are for the film's middle, between faces whose own can differ by up to 1 eV in the stacks that count. An insulator that is grown on a sheet may meet it quite differently, and its screening of the sheet's gap isn't included."]}, "run_times": ["r²SCAN and HSE06 on the channel in our DFT code, 2 runs (3 to 12 atoms): 22 to 28 s each on 16 vCPUs (AMD EPYC, Intel Xeon).", "melt, quench and vibrations of the glass with PET-MAD, 6 runs (117 atoms): 2,438 to 2,602 s each on 4 vCPUs (AMD EPYC).", "r²SCAN relaxation of the glass in our DFT code, 6 runs (117 atoms): 114 to 294 s each on 16 vCPUs (AMD EPYC, Intel Xeon).", "levels of the glass in our DFT code, once with HSE06 and twice with dielectric-dependent PBE0, 6 runs (117 atoms): 205 to 374 s each on 16 vCPUs (AMD EPYC, Intel Xeon).", "melt and quench of the film with PET-MAD, 16 runs (138 atoms): 1,742 to 2,291 s each on 4 vCPUs (AMD EPYC).", "relaxation of the sheet on the film with PET-MAD and D3, 16 runs (174 atoms): 296 to 808 s each on 4 vCPUs (AMD EPYC, Intel Xeon).", "r²SCAN+rVV10 relaxation of the stack in our DFT code, 16 runs (174 atoms): 62 to 359 s each on 16 vCPUs (AMD EPYC, Intel Xeon)."]}